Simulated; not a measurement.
{"formula": "AgHfF6", "space_group": "Fm-3m", "property": "dielectric response", "method": {"name": "r²SCAN finite displacements for the vibrations and the Born charges, by forces and Berry phases, and HSE06 perturbation theory for the electronic permittivity, at 0 K, in its magnetic order and averaged over that order's domains", "program": "dft", "known_error": "In our tests of this method on magnetic insulators in which HSE06 gave a value, most of them with a U, the electronic permittivity was typically 5% from the measured one (12 crystals, whose mean errors reached 10%), and the static one typically 7% (15, many measured at room temperature, whose mean errors reached 21%), but no tested crystal had a moment on a 4d or 5d metal."}, "notes": ["Perturbation theory here doesn't take r²SCAN with spin, so the electronic permittivity is HSE06's, on the same structure.", "The indices and the reflectance, at normal incidence, hold well below the gap and above the vibrations, and the polarisability is by Clausius and Mossotti's relation.", "Tensors have x along a and y in the plane of a and b, and a Born tensor is that of the atom at its site's listed position, with a row for each direction of the field.", "The listed frequencies are harmonic, at Γ and transverse, with each degenerate set given once, and a negative one is imaginary. Stability away from Γ wasn't calculated.", "The values leave out spin–orbit coupling.", "The remaining notes are on the crystal's structure and ground state.", "r²SCAN can choose the wrong magnetic order, or give one to a crystal that really has none."], "caution": "Some of these results are doubtful; see the notes after them.", "values": {"static_permittivity": null, "electronic_permittivity": 2.16, "ionic_permittivity": null, "refractive_index": 1.47, "principal_refractive_indices": [1.468, 1.468, 1.468], "birefringence": 0.0, "reflectance_below_the_gap": 0.036, "electronic_polarisability_Å3_per_formula_unit": 9.87, "static_permittivity_tensor": null, "electronic_permittivity_tensor": [[2.16, 0, 0], [0, 2.16, 0], [0, 0, 2.16]], "born_charges_e": [{"site": "Ag", "mean": 2.57}, {"site": "Hf", "mean": 5.15}, {"site": "F", "mean": -1.29, "tensor": [[-2.7, 0, 0], [0, -0.58, 0], [0, 0, -0.58]]}], "infrared_active_frequencies_cm-1": [158, 210, 486], "permittivity_that_each_adds": null, "other_optical_frequencies_cm-1": [-37, 117, 218, 471, 655], "highest_polar_longitudinal_frequency_cm-1": 618}, "structure": {"cell": {"a": 8.409}, "sites": [["Ag", "4a", 0, 0, 0], ["Hf", "4b", 0.5, 0.5, 0.5], ["F", "24e", 0.2621, 0, 0]], "relaxed_in": "r²SCAN", "starting_structure": "a calculated one from the Open Quantum Materials Database"}, "ground_state": {"method": "r²SCAN", "program": "dft", "energy_above_hull_meV_per_atom": 82, "magnetic_order": "ferromagnetic", "kind_of_order_is_decided_in_this_method": false}, "notes_on_the_results": {"notes": ["The static permittivity is too unsure to count as a result. A vibration at Γ is imaginary, at 37i cm⁻¹, so in r²SCAN the crystal would distort, unless zero-point motion or heat holds it. The ions' response holds only at a minimum. Moving the atoms along the vibration at 37i cm⁻¹ would lower the space group to I4/m, R-3 or C2/m, or further, depending on how its components are combined. As calculated, the static permittivity would be 5.60.", "The lowest optical vibration's kinetic energy is 100% F, and the highest one's 100% F.", "Where the gap without exact exchange is narrow or closed, as it is here, HSE06's electronic permittivity can be far off.", "The structure's symmetry forbids piezoelectricity.", "For comparison, the crystal was relaxed again and calculated wholly in PBEsol, with a U of 5 eV on Ag. Its volume there is 0.3% smaller. Its gap on the k-mesh is then 1.33 eV. That gives a mean electronic permittivity of 2.51 and a static one of 6.09, with the lowest vibration at 29i cm⁻¹. That relaxation, and any run in PBEsol with phonons or Berry phases, count in this record's times, but not in its values.", "The remaining notes are on the crystal's structure and ground state.", "Another structure of this formula, one built by analogy with a form of AgTiF₆, in space group P-1, lies 14 meV per atom below the crystal.", "The magnetic order is undecided, since the lowest states are too close to rank with confidence.", "A distortion to a lower symmetry strains the crystal by up to 2.8% and shifts atoms by up to 0.08 Å, which is averaged out in the structure that is given.", "Without a U, the gap in r²SCAN of a compound with moments on an open d shell can be several times too narrow."]}, "run_times": {"this_property": ["r²SCAN finite-difference Γ-point phonons with their ground state (8 atoms, 7×7×7 k-mesh, spin-polarised): 2.1 min on 16 vCPUs (Intel Xeon).", "r²SCAN single point with Berry-phase polarisation, 9 runs (8 atoms, 7×7×7 k-mesh, spin-polarised): 24 to 47 s each on 4 vCPUs (Intel Xeon), summing to 5.8 min.", "r²SCAN single point with Berry-phase polarisation, 2 runs (8 atoms, 7×7×7 k-mesh, spin-polarised): 24 to 35 s each on 16 vCPUs (Intel Xeon).", "HSE06 single point (8 atoms, 75 k-points, spin-polarised): 37 s on 16 vCPUs (Intel Xeon).", "HSE06 DFPT permittivity and Born charges with their ground state (8 atoms, 75 k-points, further k-points of its own for the field's response, spin-polarised): 6.5 min on 32 vCPUs (Intel Xeon).", "PBEsol+U single point, 5 runs (8 atoms, spin-polarised): from 9 s (75 k-points) to 24 s (7×7×7 k-mesh) on 4 vCPUs (Intel Xeon), summing to 65 s.", "PBEsol+U search for the lowest filling of the orbitals, 2 runs (8 atoms, 16 k-points, spin-polarised, light settings): 6 to 29 s each on 4 vCPUs (Intel Xeon).", "PBEsol+U relaxation (8 atoms, 75 k-points, spin-polarised, 7 steps): 24 s on 4 vCPUs (Intel Xeon).", "PBEsol+U single point with band energies, 3 runs (8 atoms, 7×7×7 k-mesh, spin-polarised): from 27 s (bands at 37 k-points) to 38 s (bands at 60 k-points) on 4 vCPUs (Intel Xeon), summing to 92 s.", "PBEsol+U DFPT Γ-point phonons, permittivity and Born charges with their ground state (8 atoms, 5×5×5 k-mesh, further k-points of its own for the field's response, spin-polarised): 97 s on 16 vCPUs (Intel Xeon).", "Together these used 5.5 vCPU-hours."]}}